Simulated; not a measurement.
{"formula": "PtGeAs", "space_group": "P2_1/c", "property": "spin–orbit splittings at the band edges", "method": {"name": "r²SCAN with spin–orbit coupling", "program": "dft", "known_error": "In our tests on 11 semiconductors with no atom heavier than tellurium, r²SCAN's split-off energies were typically 5% under the measured ones (in Carrier and Wei, arXiv:cond-mat/0403409), while its gaps are usually too narrow, and its spin splittings have had only one test against measurement (Sakano et al., arXiv:1205.3005)."}, "notes": ["The bands, and so the gap, were made self-consistent with spin–orbit coupling, with no atom moved."], "caution": "The crystal's structure or ground state is in some doubt; see the notes after the results.", "values": {"r²SCAN_gap_without_the_coupling_eV": 0.06, "r²SCAN_gap_with_the_coupling_eV": 0.0}, "structure": {"cell": {"a": 6.201, "b": 6.199, "c": 6.295, "beta": 115.29}, "sites": [["Pt", "4e", 0.2335, -0.0006, 0.216], ["Ge", "4e", 0.1629, 0.631, 0.3192], ["As", "4e", 0.3372, 0.1242, 0.6342]], "relaxed_in": "r²SCAN", "starting_structure": "a guess, made by putting other elements into another crystal's structure, and relaxing or resizing it with learned potentials"}, "ground_state": {"method": "r²SCAN", "program": "dft", "energy_above_hull_meV_per_atom": 0, "magnetic_order": "none"}, "notes_on_the_results": {"notes": ["With the coupling any gap is under 0.05 eV in this functional, so there are no band edges to tell of.", "HSE06 with the coupling keeps a gap, of 0.21 eV.", "The remaining notes are on the crystal's structure and ground state.", "In r²SCAN, a gap as narrow as this crystal's is often half the real one, or less."]}, "run_times": {"this_property": ["r²SCAN+SOC single point with band energies (12 atoms, 72 k-points, with a search for the band edges over many further k-points): 23 s on 16 vCPUs (AMD EPYC)."]}}